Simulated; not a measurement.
{"series": "AlN with 2 Be on cation sites and 2 X on cation sites, in a cell of 48 formula units, stress-free", "what_changes": "the element X", "about": "These values are gathered from the members' own records, and the series may have further members that aren't given here. A pair of members is compared in the methods that have both. The methods disagree on it if two put it in opposite orders, each by more than any stated margin, and it's otherwise too close to tell if one is within that margin. Signs are counted likewise. A percentage is null where the mean size is within the margin. Agreement between methods doesn't show that they're right.", "quantities": [{"quantity": "the rock salt phase's energy over the wurtzite phase's, in meV per formula unit", "methods_and_checks": ["DFT, from structures that the learned potential PET-MAD proposed. Each semilocal functional has its own relaxations, and any other method is a single point on those of r²SCAN+rVV10. Rock salt's cations are always quasi-random. The nearest checks against measurements follow, for r²SCAN+rVV10. The dopant's share past which rock salt is lower than wurtzite, against where it first appears in films: 33% off on 4 values (mark 25%). This missed our marks. It's 49% against 35 to 40% in AlScN, 37% against 58% in ZnMgO, and 19% against 30% in AlCrN."], "members": [{"member": "Ti", "r²SCAN+rVV10": 287.9, "r²SCAN": 328.5, "PBEsol": 197.8, "LDA": 182.3, "HSE06": 279.7}, {"member": "Zr", "r²SCAN+rVV10": 304.7, "r²SCAN": 344.7, "PBEsol": 211.6, "LDA": 199.0, "HSE06": 293.3}, {"member": "Hf", "r²SCAN+rVV10": 298.8, "r²SCAN": 339.3, "PBEsol": 208.2, "LDA": 195.4, "HSE06": 289.6}, {"member": "Si", "r²SCAN+rVV10": 352.3, "r²SCAN": 392.5, "PBEsol": 255.3, "LDA": 241.9, "HSE06": 340.5}, {"member": "Ge", "r²SCAN+rVV10": 359.0, "r²SCAN": 399.6, "PBEsol": 266.1, "LDA": 253.9, "HSE06": 351.0}, {"member": "Sn", "r²SCAN+rVV10": 353.3, "r²SCAN": 393.6, "PBEsol": 265.3, "LDA": 254.2, "HSE06": 346.6}], "agreement": {"margin": 2.0, "all methods": {"on_each_member's_sign": {"agree": 6, "disagree": 0}, "on_each_pair's_order": {"agree": 13, "disagree": 0, "too_close_to_tell": 2}}, "r²SCAN against r²SCAN+rVV10": {"on_each_member's_sign": {"agree": 6, "disagree": 0}, "on_each_pair's_order": {"agree": 14, "disagree": 0, "too_close_to_tell": 1}, "mean_difference": 40.4, "mean_absolute_difference_as_percent_of_the_mean_size": 12.4, "mean_absolute_difference_in_changes_between_members_as_percent_of_their_mean_size": 0.8}, "PBEsol against r²SCAN+rVV10": {"on_each_member's_sign": {"agree": 6, "disagree": 0}, "on_each_pair's_order": {"agree": 13, "disagree": 0, "too_close_to_tell": 2}, "mean_difference": -91.9, "mean_absolute_difference_as_percent_of_the_mean_size": 28.2, "mean_absolute_difference_in_changes_between_members_as_percent_of_their_mean_size": 9.9}, "LDA against r²SCAN+rVV10": {"on_each_member's_sign": {"agree": 6, "disagree": 0}, "on_each_pair's_order": {"agree": 13, "disagree": 0, "too_close_to_tell": 2}, "mean_difference": -105.0, "mean_absolute_difference_as_percent_of_the_mean_size": 32.2, "mean_absolute_difference_in_changes_between_members_as_percent_of_their_mean_size": 11.3}, "HSE06 against r²SCAN+rVV10": {"on_each_member's_sign": {"agree": 6, "disagree": 0}, "on_each_pair's_order": {"agree": 14, "disagree": 0, "too_close_to_tell": 1}, "mean_difference": -9.22, "mean_absolute_difference_as_percent_of_the_mean_size": 2.8, "mean_absolute_difference_in_changes_between_members_as_percent_of_their_mean_size": 6.5}}}, {"quantity": "the wurtzite phase's gap, in eV", "methods_and_checks": ["DFT, from structures that the learned potential PET-MAD proposed. Each semilocal functional has its own relaxations, and any other method is a single point on those of r²SCAN+rVV10. The gap counts a defect's level. The nearest checks against measurements follow. The HSE06 gap, against AlScN, AlBN, AlYN and ZnMgO films: 12% off on 13 values (mark 10%); the changes are 39% off; 7 of 8 go the right way. This missed our marks."], "members": [{"member": "Ti", "r²SCAN+rVV10": 3.34, "r²SCAN": 3.34, "PBEsol": 2.94, "LDA": 2.94, "HSE06": 4.41}, {"member": "Zr", "r²SCAN+rVV10": 4.21, "r²SCAN": 4.22, "PBEsol": 3.68, "LDA": 3.68, "HSE06": 5.05}, {"member": "Hf", "r²SCAN+rVV10": 4.52, "r²SCAN": 4.55, "PBEsol": 3.87, "LDA": 3.96, "HSE06": 5.31}, {"member": "Si", "r²SCAN+rVV10": 4.77, "r²SCAN": 4.78, "PBEsol": 4.01, "LDA": 4.3, "HSE06": 5.53}, {"member": "Ge", "r²SCAN+rVV10": 4.47, "r²SCAN": 4.48, "PBEsol": 3.75, "LDA": 4.01, "HSE06": 5.27}, {"member": "Sn", "r²SCAN+rVV10": 3.97, "r²SCAN": 3.98, "PBEsol": 3.32, "LDA": 3.51, "HSE06": 4.8}], "agreement": {"margin": 0.03, "all methods": {"on_each_member's_sign": {"agree": 6, "disagree": 0}, "on_each_pair's_order": {"agree": 14, "disagree": 1}}, "r²SCAN against r²SCAN+rVV10": {"on_each_member's_sign": {"agree": 6, "disagree": 0}, "on_each_pair's_order": {"agree": 15, "disagree": 0}, "mean_difference": 0.0117, "mean_absolute_difference_as_percent_of_the_mean_size": 0.3, "mean_absolute_difference_in_changes_between_members_as_percent_of_their_mean_size": 1.7}, "PBEsol against r²SCAN+rVV10": {"on_each_member's_sign": {"agree": 6, "disagree": 0}, "on_each_pair's_order": {"agree": 15, "disagree": 0}, "mean_difference": -0.618, "mean_absolute_difference_as_percent_of_the_mean_size": 14.7, "mean_absolute_difference_in_changes_between_members_as_percent_of_their_mean_size": 26.2}, "LDA against r²SCAN+rVV10": {"on_each_member's_sign": {"agree": 6, "disagree": 0}, "on_each_pair's_order": {"agree": 14, "disagree": 1}, "mean_difference": -0.48, "mean_absolute_difference_as_percent_of_the_mean_size": 11.4, "mean_absolute_difference_in_changes_between_members_as_percent_of_their_mean_size": 11.3}, "HSE06 against r²SCAN+rVV10": {"on_each_member's_sign": {"agree": 6, "disagree": 0}, "on_each_pair's_order": {"agree": 15, "disagree": 0}, "mean_difference": 0.848, "mean_absolute_difference_as_percent_of_the_mean_size": 20.1, "mean_absolute_difference_in_changes_between_members_as_percent_of_their_mean_size": 19.1}}}, {"quantity": "the barrier to uniform reversal by the layered hexagonal structure, in meV per formula unit", "methods_and_checks": ["DFT, from structures that the learned potential PET-MAD proposed. Each semilocal functional has its own relaxations, and any other method is a single point on those of r²SCAN+rVV10. A barrier is its top over the starting state, so it leaves out the larger climb from any lower structure on the way. Barriers have no measured values. The nearest checks against measurements follow, for r²SCAN+rVV10. The steepest slope of a uniform reversal's energy against its polarisation, in stress-free cells, against alloy films' coercive fields: 4.0 times as large on 9 values (mark 50%). This missed our marks. In clamped AlScN it's 6 times. Films switch by nuclei and moving walls. That slope's relative changes, against those of coercive fields: the changes are 39% off; 12 of 14 go the right way. This met our marks."], "members": [{"member": "Ti", "r²SCAN+rVV10": 196.0, "r²SCAN": 205.0, "PBEsol": 164.2, "LDA": 161.7, "HSE06": 194.2}, {"member": "Zr", "r²SCAN+rVV10": 203.8, "r²SCAN": 212.6, "PBEsol": 169.8, "LDA": 168.4, "HSE06": 199.8}, {"member": "Hf", "r²SCAN+rVV10": 202.2, "r²SCAN": 211.2, "PBEsol": 169.7, "LDA": 168.1, "HSE06": 199.5}, {"member": "Si", "r²SCAN+rVV10": 241.1, "r²SCAN": 250.3, "PBEsol": 206.9, "LDA": 205.7, "HSE06": 238.4}, {"member": "Ge", "r²SCAN+rVV10": 247.2, "r²SCAN": 256.4, "PBEsol": 214.0, "LDA": 213.4, "HSE06": 245.1}, {"member": "Sn", "r²SCAN+rVV10": 246.2, "r²SCAN": 255.1, "PBEsol": 214.6, "LDA": 214.6, "HSE06": 244.4}], "agreement": {"margin": 2.0, "all methods": {"on_each_member's_sign": {"agree": 6, "disagree": 0}, "on_each_pair's_order": {"agree": 13, "disagree": 0, "too_close_to_tell": 2}}, "r²SCAN against r²SCAN+rVV10": {"on_each_member's_sign": {"agree": 6, "disagree": 0}, "on_each_pair's_order": {"agree": 13, "disagree": 0, "too_close_to_tell": 2}, "mean_difference": 9.02, "mean_absolute_difference_as_percent_of_the_mean_size": 4.0, "mean_absolute_difference_in_changes_between_members_as_percent_of_their_mean_size": 0.7}, "PBEsol against r²SCAN+rVV10": {"on_each_member's_sign": {"agree": 6, "disagree": 0}, "on_each_pair's_order": {"agree": 13, "disagree": 0, "too_close_to_tell": 2}, "mean_difference": -32.9, "mean_absolute_difference_as_percent_of_the_mean_size": 14.8, "mean_absolute_difference_in_changes_between_members_as_percent_of_their_mean_size": 4.8}, "LDA against r²SCAN+rVV10": {"on_each_member's_sign": {"agree": 6, "disagree": 0}, "on_each_pair's_order": {"agree": 13, "disagree": 0, "too_close_to_tell": 2}, "mean_difference": -34.1, "mean_absolute_difference_as_percent_of_the_mean_size": 15.3, "mean_absolute_difference_in_changes_between_members_as_percent_of_their_mean_size": 5.6}, "HSE06 against r²SCAN+rVV10": {"on_each_member's_sign": {"agree": 6, "disagree": 0}, "on_each_pair's_order": {"agree": 13, "disagree": 0, "too_close_to_tell": 2}, "mean_difference": -2.52, "mean_absolute_difference_as_percent_of_the_mean_size": 1.1, "mean_absolute_difference_in_changes_between_members_as_percent_of_their_mean_size": 3.4}}}, {"quantity": "the barrier on the lowest free path found, in meV per formula unit", "methods_and_checks": ["DFT, from structures that the learned potential PET-MAD proposed. Each semilocal functional has its own relaxations, and any other method is a single point on those of r²SCAN+rVV10. A barrier is its top over the starting state, so it leaves out the larger climb from any lower structure on the way. On a free path the rows of atoms needn't reverse in step, so its barrier depends on the cell's size. The main method is r²SCAN+rVV10. The other methods have only the saddle that is highest in the main one. Barriers have no measured values. The nearest checks against measurements follow, for r²SCAN+rVV10. The steepest slope of a uniform reversal's energy against its polarisation, in stress-free cells, against alloy films' coercive fields: 4.0 times as large on 9 values (mark 50%). This missed our marks. In clamped AlScN it's 6 times. Films switch by nuclei and moving walls. That slope's relative changes, against those of coercive fields: the changes are 39% off; 12 of 14 go the right way. This met our marks."], "members": [{"member": "Ti", "r²SCAN+rVV10": 83.6, "r²SCAN": 80.3, "PBEsol": 81.6, "LDA": 84.5, "HSE06": 80.8}, {"member": "Zr", "r²SCAN+rVV10": 82.1, "r²SCAN": 78.8, "PBEsol": 80.3, "LDA": 83.2, "HSE06": 79.0}, {"member": "Hf", "r²SCAN+rVV10": 83.6, "r²SCAN": 80.3, "PBEsol": 81.5, "LDA": 84.6, "HSE06": 80.2}, {"member": "Si", "r²SCAN+rVV10": 88.5, "r²SCAN": 85.0, "PBEsol": 86.7, "LDA": 89.8, "HSE06": 85.8}, {"member": "Ge", "r²SCAN+rVV10": 92.6, "r²SCAN": 89.0, "PBEsol": 89.9, "LDA": 93.4, "HSE06": 89.2}, {"member": "Sn", "r²SCAN+rVV10": 90.4, "r²SCAN": 86.9, "PBEsol": 88.2, "LDA": 91.6, "HSE06": 87.6}], "agreement": {"margin": 2.0, "all methods": {"on_each_member's_sign": {"agree": 6, "disagree": 0}, "on_each_pair's_order": {"agree": 10, "disagree": 0, "too_close_to_tell": 5}}, "r²SCAN against r²SCAN+rVV10": {"on_each_member's_sign": {"agree": 6, "disagree": 0}, "on_each_pair's_order": {"agree": 11, "disagree": 0, "too_close_to_tell": 4}, "mean_difference": -3.42, "mean_absolute_difference_as_percent_of_the_mean_size": 3.9, "mean_absolute_difference_in_changes_between_members_as_percent_of_their_mean_size": 3.0}, "PBEsol against r²SCAN+rVV10": {"on_each_member's_sign": {"agree": 6, "disagree": 0}, "on_each_pair's_order": {"agree": 10, "disagree": 0, "too_close_to_tell": 5}, "mean_difference": -2.1, "mean_absolute_difference_as_percent_of_the_mean_size": 2.4, "mean_absolute_difference_in_changes_between_members_as_percent_of_their_mean_size": 7.5}, "LDA against r²SCAN+rVV10": {"on_each_member's_sign": {"agree": 6, "disagree": 0}, "on_each_pair's_order": {"agree": 10, "disagree": 0, "too_close_to_tell": 5}, "mean_difference": 1.05, "mean_absolute_difference_as_percent_of_the_mean_size": 1.2, "mean_absolute_difference_in_changes_between_members_as_percent_of_their_mean_size": 4.5}, "HSE06 against r²SCAN+rVV10": {"on_each_member's_sign": {"agree": 6, "disagree": 0}, "on_each_pair's_order": {"agree": 10, "disagree": 0, "too_close_to_tell": 5}, "mean_difference": -3.03, "mean_absolute_difference_as_percent_of_the_mean_size": 3.5, "mean_absolute_difference_in_changes_between_members_as_percent_of_their_mean_size": 7.2}}}, {"quantity": "the polarisation that reverses by the layered hexagonal structure, in μC/cm²", "methods_and_checks": ["DFT, from structures that the learned potential PET-MAD proposed. Each semilocal functional has its own relaxations, and any other method is a single point on those of r²SCAN+rVV10. The nearest checks against measurements follow, for r²SCAN+rVV10. The polarisation, against the remanent one of AlScN, AlBN, AlYN, AlGdN, GaScN and ZnMgO films: 7% off on 15 values (mark 10%); the changes are 37% off; 6 of 6 go the right way. This met our marks."], "members": [{"member": "Ti", "r²SCAN+rVV10": 134.1, "r²SCAN": 134.0, "PBEsol": 133.0, "LDA": 135.1}, {"member": "Zr", "r²SCAN+rVV10": 132.1, "r²SCAN": 131.9, "PBEsol": 131.0, "LDA": 133.0}, {"member": "Hf", "r²SCAN+rVV10": 132.5, "r²SCAN": 132.3, "PBEsol": 131.3, "LDA": 133.4}, {"member": "Si", "r²SCAN+rVV10": 136.6, "r²SCAN": 136.4, "PBEsol": 135.5, "LDA": 137.7}, {"member": "Ge", "r²SCAN+rVV10": 136.2, "r²SCAN": 136.0, "PBEsol": 135.1, "LDA": 137.3}, {"member": "Sn", "r²SCAN+rVV10": 134.8, "r²SCAN": 134.5, "PBEsol": 133.8, "LDA": 135.9}], "agreement": {"margin": 0.3, "all methods": {"on_each_member's_sign": {"agree": 6, "disagree": 0}, "on_each_pair's_order": {"agree": 14, "disagree": 0, "too_close_to_tell": 1}}, "r²SCAN against r²SCAN+rVV10": {"on_each_member's_sign": {"agree": 6, "disagree": 0}, "on_each_pair's_order": {"agree": 15, "disagree": 0}, "mean_difference": -0.2, "mean_absolute_difference_as_percent_of_the_mean_size": 0.1, "mean_absolute_difference_in_changes_between_members_as_percent_of_their_mean_size": 2.9}, "PBEsol against r²SCAN+rVV10": {"on_each_member's_sign": {"agree": 6, "disagree": 0}, "on_each_pair's_order": {"agree": 14, "disagree": 0, "too_close_to_tell": 1}, "mean_difference": -1.1, "mean_absolute_difference_as_percent_of_the_mean_size": 0.8, "mean_absolute_difference_in_changes_between_members_as_percent_of_their_mean_size": 2.9}, "LDA against r²SCAN+rVV10": {"on_each_member's_sign": {"agree": 6, "disagree": 0}, "on_each_pair's_order": {"agree": 15, "disagree": 0}, "mean_difference": 1.02, "mean_absolute_difference_as_percent_of_the_mean_size": 0.8, "mean_absolute_difference_in_changes_between_members_as_percent_of_their_mean_size": 5.0}}}]}